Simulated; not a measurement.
{"formula": "NiCu3Al2", "space_group": "Cmmm", "property": "relaxed structure and formation energy", "method": {"name": "r²SCAN", "program": "dft", "known_error": "On alloys and other crystals with few anions or none in our tests, it missed measured formation enthalpies by 0.05 eV per atom and volumes by 1.5% on average. Its competing phases and elements may have used any of our builds. Put on one zero, their energies agreed within 0.13 meV per atom in nine of ten, but about one magnetic run in fifty ended in another state."}, "notes": ["A learned potential took the relaxation's first steps, and DFT finished it. No distortion of lower symmetry was looked for, except any that an order of spins or orbitals brings, so the crystal may be unstable against one.", "The hull is built from a list of measured and predicted phases of these elements, in the same method. Most of those were relaxed by a learned potential and then loosely by DFT, which in a few left the potential's cell as it was.", "In our tests the cohesive energies of 22 transition metals missed by 0.4 eV per atom on average, and a compound carries its elements' errors in proportion.", "The states at the Fermi level are averaged over about 0.1 eV.", "A label such as Cu1 counts that element's sites, in the structure's order.", "The formation energy is relative to ferromagnetic fcc Ni, fcc Cu and fcc Al.", "Our list of phases has no other structure of this formula, so none was compared."], "values": {"formation_energy_eV_per_atom": -0.271, "energy_above_hull_meV_per_atom": 88, "cohesive_energy_eV_per_atom": 4.19, "band_gap_eV": 0.0, "states_at_fermi_level_per_eV_per_atom": 0.34, "unenhanced_sommerfeld_coefficient_mJ_per_K2_per_mol_of_atoms": 0.81, "density_g_per_cm3": 6.94, "volume_Å3_per_atom": 12.09, "magnetic_order": "none", "dimensions_of_bonding": 3, "is_polar": false, "nearest_neighbours_Å": {"Ni–Al": 2.43, "Cu–Cu": 2.53}, "neighbours": {"Ni": "4 Al at 2.43 Å and 8 Cu (4 at 2.55 and 4 at 2.69 Å) [cuboctahedron]", "Cu1": "4 Cu at 2.53 Å, 4 Ni at 2.55 Å and 4 Al at 2.60 Å [cuboctahedron]", "Cu2": "4 Cu (2 at 2.53 and 2 at 2.66 Å), 6 Al (4 at 2.55 and 2 at 2.60 Å) and 2 Ni at 2.69 Å [cuboctahedron]", "Al": "2 Ni at 2.43 Å, 8 Cu (4 at 2.55 and 4 at 2.60 Å) and 2 Al at 2.85 Å [cuboctahedron]"}, "shortest_distances_of_other_pairs_Å": {"Ni–Ni": 3.37}, "lowest_mixture_of_other_formulas": [{"formula": "Cu3Al", "space_group": "Pmmn", "share_of_atoms": 0.667, "formation_energy_eV_per_atom": -0.199, "structure_is_from": "the Materials Project"}, {"formula": "NiAl", "space_group": "Pm-3m", "share_of_atoms": 0.333, "formation_energy_eV_per_atom": -0.676, "structure_is_from": "the Materials Project"}], "energy_above_that_mixture_meV_per_atom": 88}, "structure": {"cell": {"a": 3.828, "b": 11.252, "c": 3.368}, "sites": [["Ni", "2a", 0, 0, 0], ["Cu", "2c", 0.5, 0, 0.5], ["Cu", "4i", 0, 0.3324, 0], ["Al", "4j", 0, 0.1561, 0.5]], "relaxed_in": "r²SCAN", "before_relaxation": {"source": "a calculated one from the Alexandria database", "space_group": "Cmmm", "cell": {"a": 3.876, "b": 11.362, "c": 3.404}, "sites": [["Ni", "2a", 0, 0, 0], ["Cu", "2c", 0.5, 0, 0.5], ["Cu", "4i", 0, 0.3318, 0], ["Al", "4j", 0, 0.1558, 0.5]]}}, "notes_on_the_results": {"notes": ["No lower state came from starting with parallel or opposed spins."]}, "run_times": {"relaxation_and_ground_state": ["The learned potential PET-OMat, first guess at the structure, which DFT may not use (6 atoms): 9 s on 4 vCPUs (AMD EPYC).", "r²SCAN single point, 12 runs: from 12 s (6 atoms, 480 k-points, light settings) to 45 s (12 atoms, 240 k-points, spin-polarised, light settings) on 4 vCPUs (Intel Xeon), summing to 4.6 min.", "r²SCAN single point (12 atoms, 270 k-points, spin-polarised, light settings): 12 s on 16 vCPUs (AMD EPYC).", "r²SCAN relaxation (6 atoms, 540 k-points, 7 steps): 32 s on 4 vCPUs (Intel Xeon).", "r²SCAN relaxation (6 atoms, 1,200 k-points, 7 steps): 8 s on 16 vCPUs (AMD EPYC).", "r²SCAN single point with band energies (6 atoms, 600 k-points, bands at 432 k-points): 31 s on 4 vCPUs (Intel Xeon).", "Together these used 29 vCPU-minutes."]}}